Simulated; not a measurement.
{"series": "Core levels after adsorption of SiMe3(OEt) on the metals, nitrides and oxides that meet in selective deposition", "what_changes": "the surface", "about": "These values are gathered from the members' own records, and the series may have further members that aren't given here. A pair of members is compared in the methods that have both. The methods disagree on it if two put it in opposite orders, each by more than any stated margin, and it's otherwise too close to tell if one is within that margin. Signs are counted likewise. A percentage is null where the mean size is within the margin. Agreement between methods doesn't show that they're right.", "quantities": [{"quantity": "Si 2p3/2 binding energy from the Fermi level, in eV", "methods_and_checks": ["Plane-wave PAW DFT in VASP 6.6.1, as the difference of total energies with and without a core hole, corrected on a surface for the hole's periodic images. Each functional takes the same structure, which r²SCAN+rVV10 in our DFT code relaxed, mostly from a learned potential's proposal. Each element's binding energies are tied to one measured line, so the functionals' agreement on their size shows little, and it's their changes between members that test them. The runs have a frozen core, and on our test molecules r²SCAN's 2p shifts of Al, Si, P and S were on average 6 to 7% larger than all-electron PySCF's, by up to 0.6 eV, and some metals' were off by as large a share or more. A small shift whose initial- and final-state parts nearly cancel can be off by a larger one. A member with unlike atoms of an element gives the sort that its note names. Unless the quantity names an element, that atom can be of another element from one member to the next, as the one that binds comes first. Outside metals each face has its own zero, its vacuum level, so a change of binding energy between faces includes that of their potentials, and spectra wouldn't show it as it stands. Members can differ in their site and coverage, and their own records have the known errors."], "members": [{"member": "bare Ru(0001)", "note": "2p3/2 of Si in SiMe3(OEt), bonded to O and 3 C; its own record has a doubt; its sort is unchecked against measurements. With a hole in every cell the work function is under 2 eV, so the species probably draws too many electrons.", "r²SCAN": 101.35, "RPBE": 101.28, "PBEsol": 101.17}, {"member": "Ru(0001), with a quarter layer of O in hcp hollows (2×2)", "note": "2p3/2 of Si in SiMe3(OEt) (which has no bond to the surface), bonded to O and 3 C; its own record has a doubt; its sort is unchecked against measurements. With a hole in every cell the work function is under 2 eV, so the species probably draws too many electrons.", "r²SCAN": 100.91, "RPBE": 100.9, "PBEsol": 100.8}, {"member": "bare Mo(110)", "note": "2p3/2 of Si in SiMe3(OEt), bonded to O and 3 C; its own record has a doubt; its sort is unchecked against measurements. With a hole in every cell the work function is under 2 eV, so the species probably draws too many electrons.", "r²SCAN": 101.71, "RPBE": 101.62, "PBEsol": 101.53}, {"member": "bare TiN(100)", "note": "2p3/2 of Si in SiMe3(OEt), bonded to O and 3 C; its own record has a doubt; its sort is unchecked against measurements. With a hole in every cell the work function is under 2 eV, so the species probably draws too many electrons.", "r²SCAN": 102.92, "RPBE": 102.72, "PBEsol": 102.64}], "agreement": {"margin": 0.1, "all methods": {"on_each_member's_sign": {"agree": 4, "disagree": 0}, "on_each_pair's_order": {"agree": 6, "disagree": 0}}, "RPBE against r²SCAN": {"on_each_member's_sign": {"agree": 4, "disagree": 0}, "on_each_pair's_order": {"agree": 6, "disagree": 0}, "mean_difference": -0.0925, "mean_absolute_difference_as_percent_of_the_mean_size": 0.1, "mean_absolute_difference_in_changes_between_members_as_percent_of_their_mean_size": 9.2}, "PBEsol against r²SCAN": {"on_each_member's_sign": {"agree": 4, "disagree": 0}, "on_each_pair's_order": {"agree": 6, "disagree": 0}, "mean_difference": -0.187, "mean_absolute_difference_as_percent_of_the_mean_size": 0.2, "mean_absolute_difference_in_changes_between_members_as_percent_of_their_mean_size": 8.0}}}, {"quantity": "shift from free SiMe3(OEt)'s Si bonded to O and 3 C, in eV", "methods_and_checks": ["Plane-wave PAW DFT in VASP 6.6.1, as the difference of total energies with and without a core hole, corrected on a surface for the hole's periodic images. Each functional takes the same structure, which r²SCAN+rVV10 in our DFT code relaxed, mostly from a learned potential's proposal. Each element's binding energies are tied to one measured line, so the functionals' agreement on their size shows little, and it's their changes between members that test them. The runs have a frozen core, and on our test molecules r²SCAN's 2p shifts of Al, Si, P and S were on average 6 to 7% larger than all-electron PySCF's, by up to 0.6 eV, and some metals' were off by as large a share or more. A small shift whose initial- and final-state parts nearly cancel can be off by a larger one. A member with unlike atoms of an element gives the sort that its note names. Unless the quantity names an element, that atom can be of another element from one member to the next, as the one that binds comes first. Outside metals each face has its own zero, its vacuum level, so a change of binding energy between faces includes that of their potentials, and spectra wouldn't show it as it stands. Members can differ in their site and coverage, and their own records have the known errors."], "members": [{"member": "bare Ru(0001)", "note": "2p3/2 of Si in SiMe3(OEt), bonded to O and 3 C; counted from free SiMe3(OEt)'s Si bonded to O and 3 C; its own record has a doubt; its sort is unchecked against measurements. With a hole in every cell the work function is under 2 eV, so the species probably draws too many electrons.", "r²SCAN": 0.16, "RPBE": 0.0, "PBEsol": 0.11}, {"member": "Ru(0001), with a quarter layer of O in hcp hollows (2×2)", "note": "2p3/2 of Si in SiMe3(OEt) (which has no bond to the surface), bonded to O and 3 C; counted from free SiMe3(OEt)'s Si bonded to O and 3 C; its own record has a doubt; its sort is unchecked against measurements. With a hole in every cell the work function is under 2 eV, so the species probably draws too many electrons.", "r²SCAN": -0.13, "RPBE": -0.23, "PBEsol": -0.13}, {"member": "bare Mo(110)", "note": "2p3/2 of Si in SiMe3(OEt), bonded to O and 3 C; counted from free SiMe3(OEt)'s Si bonded to O and 3 C; its own record has a doubt; its sort is unchecked against measurements. With a hole in every cell the work function is under 2 eV, so the species probably draws too many electrons.", "r²SCAN": 0.1, "RPBE": -0.09, "PBEsol": 0.04}, {"member": "bare TiN(100)", "note": "2p3/2 of Si in SiMe3(OEt), bonded to O and 3 C; counted from free SiMe3(OEt)'s Si bonded to O and 3 C; its own record has a doubt; its sort is unchecked against measurements. With a hole in every cell the work function is under 2 eV, so the species probably draws too many electrons.", "r²SCAN": -0.61, "RPBE": -0.81, "PBEsol": -0.69}, {"member": "hydroxylated α-Al₂O₃(0001), with 15.3 bridging OH per nm²", "note": "2p3/2 of Si in SiMe3(OEt) (which has no bond to the surface), bonded to O and 3 C; counted from free SiMe3(OEt)'s Si bonded to O and 3 C; its sort is unchecked against measurements", "r²SCAN": -0.52, "HSE06": -0.53, "PBEsol": -0.56}, {"member": "hydroxylated monoclinic HfO₂(-111), with 2.3 terminal OH and 2.3 bridging OH per nm²", "note": "2p3/2 of Si in SiMe3(OEt), bonded to O and 3 C; counted from free SiMe3(OEt)'s Si bonded to O and 3 C; its sort is unchecked against measurements", "r²SCAN": 0.17, "HSE06": 0.18, "PBEsol": 0.1}, {"member": "amorphous SiO₂ with 4.1 OH per nm²", "note": "2p3/2 of Si in SiMe3(OEt) (which has no bond to the surface), bonded to O and 3 C; counted from free SiMe3(OEt)'s Si bonded to O and 3 C; its sort is unchecked against measurements", "r²SCAN": -0.13, "HSE06": -0.14, "PBEsol": -0.19}, {"member": "α-cristobalite SiO₂(101) with 4.9 single silanols per nm²", "note": "2p3/2 of Si in SiMe3(OEt) (which has no bond to the surface), bonded to O and 3 C; counted from free SiMe3(OEt)'s Si bonded to O and 3 C; its sort is unchecked against measurements", "r²SCAN": 0.17, "HSE06": 0.16, "PBEsol": 0.12}], "agreement": {"margin": 0.1, "all methods": {"on_each_member's_sign": {"agree": 5, "disagree": 0, "too_close_to_tell": 3}, "on_each_pair's_order": {"agree": 20, "disagree": 0, "too_close_to_tell": 8}}, "PBEsol against r²SCAN": {"on_each_member's_sign": {"agree": 6, "disagree": 0, "too_close_to_tell": 2}, "on_each_pair's_order": {"agree": 20, "disagree": 0, "too_close_to_tell": 8}, "mean_difference": -0.0513, "mean_absolute_difference_as_percent_of_the_mean_size": 20.6, "mean_absolute_difference_in_changes_between_members_as_percent_of_their_mean_size": 7.5}, "RPBE against r²SCAN": {"on_each_member's_sign": {"agree": 2, "disagree": 0, "too_close_to_tell": 2}, "on_each_pair's_order": {"agree": 5, "disagree": 0, "too_close_to_tell": 1}, "mean_difference": -0.163, "mean_absolute_difference_as_percent_of_the_mean_size": 65.0, "mean_absolute_difference_in_changes_between_members_as_percent_of_their_mean_size": 13.0}, "HSE06 against r²SCAN": {"on_each_member's_sign": {"agree": 4, "disagree": 0}, "on_each_pair's_order": {"agree": 5, "disagree": 0, "too_close_to_tell": 1}, "mean_difference": -0.005, "mean_absolute_difference_as_percent_of_the_mean_size": 4.0, "mean_absolute_difference_in_changes_between_members_as_percent_of_their_mean_size": 2.5}}}, {"quantity": "O 1s binding energy from the Fermi level, in eV", "methods_and_checks": ["Plane-wave PAW DFT in VASP 6.6.1, as the difference of total energies with and without a core hole, corrected on a surface for the hole's periodic images. Each functional takes the same structure, which r²SCAN+rVV10 in our DFT code relaxed, mostly from a learned potential's proposal. Each element's binding energies are tied to one measured line, so the functionals' agreement on their size shows little, and it's their changes between members that test them. The runs have a frozen core, and on our test molecules r²SCAN's 2p shifts of Al, Si, P and S were on average 6 to 7% larger than all-electron PySCF's, by up to 0.6 eV, and some metals' were off by as large a share or more. A small shift whose initial- and final-state parts nearly cancel can be off by a larger one. A member with unlike atoms of an element gives the sort that its note names. Unless the quantity names an element, that atom can be of another element from one member to the next, as the one that binds comes first. Outside metals each face has its own zero, its vacuum level, so a change of binding energy between faces includes that of their potentials, and spectra wouldn't show it as it stands. Members can differ in their site and coverage, and their own records have the known errors."], "members": [{"member": "bare Ru(0001)", "note": "1s of O in SiMe3(OEt), bonded to C and Si, and to Ru of the surface; its sort is unchecked against measurements", "r²SCAN": 532.42, "RPBE": 532.34, "PBEsol": 532.39}, {"member": "Ru(0001), with a quarter layer of O in hcp hollows (2×2)", "note": "1s of O in SiMe3(OEt) (which has no bond to the surface), bonded to C and Si; its sort is unchecked against measurements", "r²SCAN": 531.75, "RPBE": 531.73, "PBEsol": 531.76}, {"member": "bare Mo(110)", "note": "1s of O in SiMe3(OEt), bonded to C and Si, and to Mo of the surface; its sort is unchecked against measurements", "r²SCAN": 532.89, "RPBE": 532.79, "PBEsol": 532.87}, {"member": "bare TiN(100)", "note": "1s of O in SiMe3(OEt), bonded to C and Si, and to Ti of the surface; its own record has a doubt; its sort is unchecked against measurements. With a hole in every cell the work function is under 2 eV, so the species probably draws too many electrons.", "r²SCAN": 534.07, "RPBE": 533.86, "PBEsol": 533.91}], "agreement": {"margin": 0.1, "all methods": {"on_each_member's_sign": {"agree": 4, "disagree": 0}, "on_each_pair's_order": {"agree": 6, "disagree": 0}}, "RPBE against r²SCAN": {"on_each_member's_sign": {"agree": 4, "disagree": 0}, "on_each_pair's_order": {"agree": 6, "disagree": 0}, "mean_difference": -0.102, "mean_absolute_difference_as_percent_of_the_mean_size": 0.0, "mean_absolute_difference_in_changes_between_members_as_percent_of_their_mean_size": 7.9}, "PBEsol against r²SCAN": {"on_each_member's_sign": {"agree": 4, "disagree": 0}, "on_each_pair's_order": {"agree": 6, "disagree": 0}, "mean_difference": -0.05, "mean_absolute_difference_as_percent_of_the_mean_size": 0.0, "mean_absolute_difference_in_changes_between_members_as_percent_of_their_mean_size": 7.0}}}, {"quantity": "shift from free SiMe3(OEt)'s O bonded to C and Si, in eV", "methods_and_checks": ["Plane-wave PAW DFT in VASP 6.6.1, as the difference of total energies with and without a core hole, corrected on a surface for the hole's periodic images. Each functional takes the same structure, which r²SCAN+rVV10 in our DFT code relaxed, mostly from a learned potential's proposal. Each element's binding energies are tied to one measured line, so the functionals' agreement on their size shows little, and it's their changes between members that test them. The runs have a frozen core, and on our test molecules r²SCAN's 2p shifts of Al, Si, P and S were on average 6 to 7% larger than all-electron PySCF's, by up to 0.6 eV, and some metals' were off by as large a share or more. A small shift whose initial- and final-state parts nearly cancel can be off by a larger one. A member with unlike atoms of an element gives the sort that its note names. Unless the quantity names an element, that atom can be of another element from one member to the next, as the one that binds comes first. Outside metals each face has its own zero, its vacuum level, so a change of binding energy between faces includes that of their potentials, and spectra wouldn't show it as it stands. Members can differ in their site and coverage, and their own records have the known errors."], "members": [{"member": "bare Ru(0001)", "note": "1s of O in SiMe3(OEt), bonded to C and Si, and to Ru of the surface; counted from free SiMe3(OEt)'s O bonded to C and Si; its sort is unchecked against measurements", "r²SCAN": 0.13, "RPBE": -0.04, "PBEsol": 0.14}, {"member": "Ru(0001), with a quarter layer of O in hcp hollows (2×2)", "note": "1s of O in SiMe3(OEt) (which has no bond to the surface), bonded to C and Si; counted from free SiMe3(OEt)'s O bonded to C and Si; its sort is unchecked against measurements", "r²SCAN": -0.38, "RPBE": -0.49, "PBEsol": -0.37}, {"member": "bare Mo(110)", "note": "1s of O in SiMe3(OEt), bonded to C and Si, and to Mo of the surface; counted from free SiMe3(OEt)'s O bonded to C and Si; its sort is unchecked against measurements", "r²SCAN": 0.18, "RPBE": -0.01, "PBEsol": 0.17}, {"member": "bare TiN(100)", "note": "1s of O in SiMe3(OEt), bonded to C and Si, and to Ti of the surface; counted from free SiMe3(OEt)'s O bonded to C and Si; its own record has a doubt; its sort is unchecked against measurements. With a hole in every cell the work function is under 2 eV, so the species probably draws too many electrons.", "r²SCAN": -0.56, "RPBE": -0.75, "PBEsol": -0.62}, {"member": "hydroxylated α-Al₂O₃(0001), with 15.3 bridging OH per nm²", "note": "1s of O in SiMe3(OEt) (which has no bond to the surface), bonded to C and Si; counted from free SiMe3(OEt)'s O bonded to C and Si; its sort is unchecked against measurements", "r²SCAN": -0.53, "HSE06": -0.53, "PBEsol": -0.54}, {"member": "hydroxylated monoclinic HfO₂(-111), with 2.3 terminal OH and 2.3 bridging OH per nm²", "note": "1s of O in SiMe3(OEt), bonded to C and Si, and to Hf of the surface; counted from free SiMe3(OEt)'s O bonded to C and Si; its sort is unchecked against measurements", "r²SCAN": 0.42, "HSE06": 0.44, "PBEsol": 0.35}, {"member": "amorphous SiO₂ with 4.1 OH per nm²", "note": "1s of O in SiMe3(OEt) (which has no bond to the surface), bonded to C and Si; counted from free SiMe3(OEt)'s O bonded to C and Si; its sort is unchecked against measurements", "r²SCAN": 0.24, "HSE06": 0.23, "PBEsol": 0.2}, {"member": "α-cristobalite SiO₂(101) with 4.9 single silanols per nm²", "note": "1s of O in SiMe3(OEt) (which has no bond to the surface), bonded to C and Si; counted from free SiMe3(OEt)'s O bonded to C and Si; its sort is unchecked against measurements", "r²SCAN": 0.42, "HSE06": 0.41, "PBEsol": 0.39}], "agreement": {"margin": 0.1, "all methods": {"on_each_member's_sign": {"agree": 6, "disagree": 0, "too_close_to_tell": 2}, "on_each_pair's_order": {"agree": 23, "disagree": 0, "too_close_to_tell": 5}}, "PBEsol against r²SCAN": {"on_each_member's_sign": {"agree": 8, "disagree": 0}, "on_each_pair's_order": {"agree": 23, "disagree": 0, "too_close_to_tell": 5}, "mean_difference": -0.025, "mean_absolute_difference_as_percent_of_the_mean_size": 8.4, "mean_absolute_difference_in_changes_between_members_as_percent_of_their_mean_size": 7.5}, "RPBE against r²SCAN": {"on_each_member's_sign": {"agree": 2, "disagree": 0, "too_close_to_tell": 2}, "on_each_pair's_order": {"agree": 5, "disagree": 0, "too_close_to_tell": 1}, "mean_difference": -0.165, "mean_absolute_difference_as_percent_of_the_mean_size": 52.8, "mean_absolute_difference_in_changes_between_members_as_percent_of_their_mean_size": 9.5}, "HSE06 against r²SCAN": {"on_each_member's_sign": {"agree": 4, "disagree": 0}, "on_each_pair's_order": {"agree": 5, "disagree": 0, "too_close_to_tell": 1}, "mean_difference": 0.0, "mean_absolute_difference_as_percent_of_the_mean_size": 2.5, "mean_absolute_difference_in_changes_between_members_as_percent_of_their_mean_size": 3.3}}}, {"quantity": "C 1s binding energy from the Fermi level, in eV", "methods_and_checks": ["Plane-wave PAW DFT in VASP 6.6.1, as the difference of total energies with and without a core hole, corrected on a surface for the hole's periodic images. Each functional takes the same structure, which r²SCAN+rVV10 in our DFT code relaxed, mostly from a learned potential's proposal. Each element's binding energies are tied to one measured line, so the functionals' agreement on their size shows little, and it's their changes between members that test them. The runs have a frozen core, and on our test molecules r²SCAN's 2p shifts of Al, Si, P and S were on average 6 to 7% larger than all-electron PySCF's, by up to 0.6 eV, and some metals' were off by as large a share or more. A small shift whose initial- and final-state parts nearly cancel can be off by a larger one. A member with unlike atoms of an element gives the sort that its note names. Unless the quantity names an element, that atom can be of another element from one member to the next, as the one that binds comes first. Outside metals each face has its own zero, its vacuum level, so a change of binding energy between faces includes that of their potentials, and spectra wouldn't show it as it stands. Members can differ in their site and coverage, and their own records have the known errors."], "members": [{"member": "bare Ru(0001)", "note": "1s of C in SiMe3(OEt), bonded to 3 H and Si; its own record has a doubt; its sort is unchecked against measurements. With a hole in every cell the work function is under 2 eV, so the species probably draws too many electrons.", "r²SCAN": 285.17, "RPBE": 285.1, "PBEsol": 285.02}, {"member": "Ru(0001), with a quarter layer of O in hcp hollows (2×2)", "note": "1s of C in SiMe3(OEt) (which has no bond to the surface), bonded to 3 H and Si; the mean of 2 at 284.43 and 1 at 283.74 in r²SCAN; its own record has a doubt; its sort is unchecked against measurements. With a hole in every cell the work function is under 2 eV, so the species probably draws too many electrons.", "r²SCAN": 284.2, "RPBE": 284.31, "PBEsol": 284.19}, {"member": "bare Mo(110)", "note": "1s of C in SiMe3(OEt), bonded to 3 H and Si; its own record has a doubt; its sort is unchecked against measurements. With a hole in every cell the work function is under 2 eV, so the species probably draws too many electrons.", "r²SCAN": 285.46, "RPBE": 285.36, "PBEsol": 285.33}, {"member": "bare TiN(100)", "note": "1s of C in SiMe3(OEt), bonded to 3 H and Si; its own record has a doubt; its sort is unchecked against measurements. With a hole in every cell the work function is under 2 eV, so the species probably draws too many electrons.", "r²SCAN": 285.73, "RPBE": 285.62, "PBEsol": 285.58}], "agreement": {"margin": 0.1, "all methods": {"on_each_member's_sign": {"agree": 4, "disagree": 0}, "on_each_pair's_order": {"agree": 6, "disagree": 0}}, "RPBE against r²SCAN": {"on_each_member's_sign": {"agree": 4, "disagree": 0}, "on_each_pair's_order": {"agree": 6, "disagree": 0}, "mean_difference": -0.0425, "mean_absolute_difference_as_percent_of_the_mean_size": 0.0, "mean_absolute_difference_in_changes_between_members_as_percent_of_their_mean_size": 14.1}, "PBEsol against r²SCAN": {"on_each_member's_sign": {"agree": 4, "disagree": 0}, "on_each_pair's_order": {"agree": 6, "disagree": 0}, "mean_difference": -0.11, "mean_absolute_difference_as_percent_of_the_mean_size": 0.0, "mean_absolute_difference_in_changes_between_members_as_percent_of_their_mean_size": 9.0}}}, {"quantity": "shift from free SiMe3(OEt)'s C bonded to 3 H and Si, in eV", "methods_and_checks": ["Plane-wave PAW DFT in VASP 6.6.1, as the difference of total energies with and without a core hole, corrected on a surface for the hole's periodic images. Each functional takes the same structure, which r²SCAN+rVV10 in our DFT code relaxed, mostly from a learned potential's proposal. Each element's binding energies are tied to one measured line, so the functionals' agreement on their size shows little, and it's their changes between members that test them. The runs have a frozen core, and on our test molecules r²SCAN's 2p shifts of Al, Si, P and S were on average 6 to 7% larger than all-electron PySCF's, by up to 0.6 eV, and some metals' were off by as large a share or more. A small shift whose initial- and final-state parts nearly cancel can be off by a larger one. A member with unlike atoms of an element gives the sort that its note names. Unless the quantity names an element, that atom can be of another element from one member to the next, as the one that binds comes first. Outside metals each face has its own zero, its vacuum level, so a change of binding energy between faces includes that of their potentials, and spectra wouldn't show it as it stands. Members can differ in their site and coverage, and their own records have the known errors."], "members": [{"member": "bare Ru(0001)", "note": "1s of C in SiMe3(OEt), bonded to 3 H and Si; counted from free SiMe3(OEt)'s C bonded to 3 H and Si; its own record has a doubt; its sort is unchecked against measurements. With a hole in every cell the work function is under 2 eV, so the species probably draws too many electrons.", "r²SCAN": 0.45, "RPBE": 0.23, "PBEsol": 0.38}, {"member": "Ru(0001), with a quarter layer of O in hcp hollows (2×2)", "note": "1s of C in SiMe3(OEt) (which has no bond to the surface), bonded to 3 H and Si; the mean of 2 at -0.14 and 1 at -0.77 in r²SCAN; counted from free SiMe3(OEt)'s C bonded to 3 H and Si and free SiMe3(OEt)'s C bonded to 3 H and Si (the one at 289.72 eV in r²SCAN, 1.86 Å from its heavy neighbour); its own record has a doubt; its sort is unchecked against measurements. With a hole in every cell the work function is under 2 eV, so the species probably draws too many electrons.", "r²SCAN": -0.35, "RPBE": -0.4, "PBEsol": -0.32}, {"member": "bare Mo(110)", "note": "1s of C in SiMe3(OEt), bonded to 3 H and Si; counted from free SiMe3(OEt)'s C bonded to 3 H and Si; its own record has a doubt; its sort is unchecked against measurements. With a hole in every cell the work function is under 2 eV, so the species probably draws too many electrons.", "r²SCAN": 0.33, "RPBE": 0.08, "PBEsol": 0.26}, {"member": "bare TiN(100)", "note": "1s of C in SiMe3(OEt), bonded to 3 H and Si; counted from free SiMe3(OEt)'s C bonded to 3 H and Si; its own record has a doubt; its sort is unchecked against measurements. With a hole in every cell the work function is under 2 eV, so the species probably draws too many electrons.", "r²SCAN": -1.32, "RPBE": -1.48, "PBEsol": -1.33}, {"member": "hydroxylated α-Al₂O₃(0001), with 15.3 bridging OH per nm²", "note": "1s of C in SiMe3(OEt) (which has no bond to the surface), bonded to 3 H and Si; counted from free SiMe3(OEt)'s C bonded to 3 H and Si; its sort is unchecked against measurements", "r²SCAN": -0.78, "HSE06": -0.78, "PBEsol": -0.82}, {"member": "hydroxylated monoclinic HfO₂(-111), with 2.3 terminal OH and 2.3 bridging OH per nm²", "note": "1s of C in SiMe3(OEt), bonded to 3 H and Si; counted from free SiMe3(OEt)'s C bonded to 3 H and Si; its sort is unchecked against measurements", "r²SCAN": -0.53, "HSE06": -0.51, "PBEsol": -0.58}, {"member": "amorphous SiO₂ with 4.1 OH per nm²", "note": "1s of C in SiMe3(OEt) (which has no bond to the surface), bonded to 3 H and Si; counted from free SiMe3(OEt)'s C bonded to 3 H and Si; its sort is unchecked against measurements", "r²SCAN": -0.3, "HSE06": -0.31, "PBEsol": -0.34}, {"member": "α-cristobalite SiO₂(101) with 4.9 single silanols per nm²", "note": "1s of C in SiMe3(OEt) (which has no bond to the surface), bonded to 3 H and Si; counted from free SiMe3(OEt)'s C bonded to 3 H and Si; its sort is unchecked against measurements", "r²SCAN": -0.08, "HSE06": -0.09, "PBEsol": -0.12}], "agreement": {"margin": 0.1, "all methods": {"on_each_member's_sign": {"agree": 6, "disagree": 0, "too_close_to_tell": 2}, "on_each_pair's_order": {"agree": 27, "disagree": 0, "too_close_to_tell": 1}}, "PBEsol against r²SCAN": {"on_each_member's_sign": {"agree": 7, "disagree": 0, "too_close_to_tell": 1}, "on_each_pair's_order": {"agree": 27, "disagree": 0, "too_close_to_tell": 1}, "mean_difference": -0.0362, "mean_absolute_difference_as_percent_of_the_mean_size": 8.5, "mean_absolute_difference_in_changes_between_members_as_percent_of_their_mean_size": 5.3}, "RPBE against r²SCAN": {"on_each_member's_sign": {"agree": 3, "disagree": 0, "too_close_to_tell": 1}, "on_each_pair's_order": {"agree": 6, "disagree": 0}, "mean_difference": -0.17, "mean_absolute_difference_as_percent_of_the_mean_size": 27.8, "mean_absolute_difference_in_changes_between_members_as_percent_of_their_mean_size": 11.0}, "HSE06 against r²SCAN": {"on_each_member's_sign": {"agree": 3, "disagree": 0, "too_close_to_tell": 1}, "on_each_pair's_order": {"agree": 6, "disagree": 0}, "mean_difference": 0.0, "mean_absolute_difference_as_percent_of_the_mean_size": 2.4, "mean_absolute_difference_in_changes_between_members_as_percent_of_their_mean_size": 4.3}}}, {"quantity": "shift from free SiMe3(OEt)'s C bonded to 2 H, O and C, in eV", "methods_and_checks": ["Plane-wave PAW DFT in VASP 6.6.1, as the difference of total energies with and without a core hole, corrected on a surface for the hole's periodic images. Each functional takes the same structure, which r²SCAN+rVV10 in our DFT code relaxed, mostly from a learned potential's proposal. Each element's binding energies are tied to one measured line, so the functionals' agreement on their size shows little, and it's their changes between members that test them. The runs have a frozen core, and on our test molecules r²SCAN's 2p shifts of Al, Si, P and S were on average 6 to 7% larger than all-electron PySCF's, by up to 0.6 eV, and some metals' were off by as large a share or more. A small shift whose initial- and final-state parts nearly cancel can be off by a larger one. A member with unlike atoms of an element gives the sort that its note names. Unless the quantity names an element, that atom can be of another element from one member to the next, as the one that binds comes first. Outside metals each face has its own zero, its vacuum level, so a change of binding energy between faces includes that of their potentials, and spectra wouldn't show it as it stands. Members can differ in their site and coverage, and their own records have the known errors."], "members": [{"member": "bare Ru(0001)", "note": "1s of C in SiMe3(OEt), bonded to 2 H, O and C; counted from free SiMe3(OEt)'s C bonded to 2 H, O and C; its sort is unchecked against measurements", "r²SCAN": -0.68, "RPBE": -0.84, "PBEsol": -0.69}, {"member": "Ru(0001), with a quarter layer of O in hcp hollows (2×2)", "note": "1s of C in SiMe3(OEt) (which has no bond to the surface), bonded to 2 H, O and C; counted from free SiMe3(OEt)'s C bonded to 2 H, O and C; its sort is unchecked against measurements", "r²SCAN": -0.5, "RPBE": -0.61, "PBEsol": -0.52}, {"member": "bare Mo(110)", "note": "1s of C in SiMe3(OEt), bonded to 2 H, O and C; counted from free SiMe3(OEt)'s C bonded to 2 H, O and C; its sort is unchecked against measurements", "r²SCAN": -0.77, "RPBE": -0.95, "PBEsol": -0.8}, {"member": "bare TiN(100)", "note": "1s of C in SiMe3(OEt), bonded to 2 H, O and C; counted from free SiMe3(OEt)'s C bonded to 2 H, O and C; its own record has a doubt; its sort is unchecked against measurements. With a hole in every cell the work function is under 2 eV, so the species probably draws too many electrons.", "r²SCAN": -1.29, "RPBE": -1.46, "PBEsol": -1.34}, {"member": "hydroxylated α-Al₂O₃(0001), with 15.3 bridging OH per nm²", "note": "1s of C in SiMe3(OEt) (which has no bond to the surface), bonded to 2 H, O and C; counted from free SiMe3(OEt)'s C bonded to 2 H, O and C; its sort is unchecked against measurements", "r²SCAN": -0.78, "HSE06": -0.77, "PBEsol": -0.82}, {"member": "hydroxylated monoclinic HfO₂(-111), with 2.3 terminal OH and 2.3 bridging OH per nm²", "note": "1s of C in SiMe3(OEt), bonded to 2 H, O and C; counted from free SiMe3(OEt)'s C bonded to 2 H, O and C; its sort is unchecked against measurements", "r²SCAN": -0.39, "HSE06": -0.35, "PBEsol": -0.46}, {"member": "amorphous SiO₂ with 4.1 OH per nm²", "note": "1s of C in SiMe3(OEt) (which has no bond to the surface), bonded to 2 H, O and C; counted from free SiMe3(OEt)'s C bonded to 2 H, O and C; its sort is unchecked against measurements", "r²SCAN": -0.05, "HSE06": -0.05, "PBEsol": -0.1}, {"member": "α-cristobalite SiO₂(101) with 4.9 single silanols per nm²", "note": "1s of C in SiMe3(OEt) (which has no bond to the surface), bonded to 2 H, O and C; counted from free SiMe3(OEt)'s C bonded to 2 H, O and C; its sort is unchecked against measurements", "r²SCAN": 0.04, "HSE06": 0.05, "PBEsol": 0.0}], "agreement": {"margin": 0.1, "all methods": {"on_each_member's_sign": {"agree": 6, "disagree": 0, "too_close_to_tell": 2}, "on_each_pair's_order": {"agree": 23, "disagree": 0, "too_close_to_tell": 5}}, "PBEsol against r²SCAN": {"on_each_member's_sign": {"agree": 6, "disagree": 0, "too_close_to_tell": 2}, "on_each_pair's_order": {"agree": 23, "disagree": 0, "too_close_to_tell": 5}, "mean_difference": -0.0387, "mean_absolute_difference_as_percent_of_the_mean_size": 6.9, "mean_absolute_difference_in_changes_between_members_as_percent_of_their_mean_size": 4.4}, "RPBE against r²SCAN": {"on_each_member's_sign": {"agree": 4, "disagree": 0}, "on_each_pair's_order": {"agree": 5, "disagree": 0, "too_close_to_tell": 1}, "mean_difference": -0.155, "mean_absolute_difference_as_percent_of_the_mean_size": 19.1, "mean_absolute_difference_in_changes_between_members_as_percent_of_their_mean_size": 8.9}, "HSE06 against r²SCAN": {"on_each_member's_sign": {"agree": 2, "disagree": 0, "too_close_to_tell": 2}, "on_each_pair's_order": {"agree": 5, "disagree": 0, "too_close_to_tell": 1}, "mean_difference": 0.015, "mean_absolute_difference_as_percent_of_the_mean_size": 4.8, "mean_absolute_difference_in_changes_between_members_as_percent_of_their_mean_size": 4.3}}}, {"quantity": "shift from free SiMe3(OEt)'s C bonded to 3 H and C, in eV", "methods_and_checks": ["Plane-wave PAW DFT in VASP 6.6.1, as the difference of total energies with and without a core hole, corrected on a surface for the hole's periodic images. Each functional takes the same structure, which r²SCAN+rVV10 in our DFT code relaxed, mostly from a learned potential's proposal. Each element's binding energies are tied to one measured line, so the functionals' agreement on their size shows little, and it's their changes between members that test them. The runs have a frozen core, and on our test molecules r²SCAN's 2p shifts of Al, Si, P and S were on average 6 to 7% larger than all-electron PySCF's, by up to 0.6 eV, and some metals' were off by as large a share or more. A small shift whose initial- and final-state parts nearly cancel can be off by a larger one. A member with unlike atoms of an element gives the sort that its note names. Unless the quantity names an element, that atom can be of another element from one member to the next, as the one that binds comes first. Outside metals each face has its own zero, its vacuum level, so a change of binding energy between faces includes that of their potentials, and spectra wouldn't show it as it stands. Members can differ in their site and coverage, and their own records have the known errors."], "members": [{"member": "bare Ru(0001)", "note": "1s of C in SiMe3(OEt), bonded to 3 H and C; counted from free SiMe3(OEt)'s C bonded to 3 H and C; its sort is unchecked against measurements", "r²SCAN": -0.7, "RPBE": -0.86, "PBEsol": -0.73}, {"member": "Ru(0001), with a quarter layer of O in hcp hollows (2×2)", "note": "1s of C in SiMe3(OEt) (which has no bond to the surface), bonded to 3 H and C; counted from free SiMe3(OEt)'s C bonded to 3 H and C; its sort is unchecked against measurements", "r²SCAN": -0.91, "RPBE": -1.07, "PBEsol": -0.95}, {"member": "bare Mo(110)", "note": "1s of C in SiMe3(OEt), bonded to 3 H and C; counted from free SiMe3(OEt)'s C bonded to 3 H and C; its sort is unchecked against measurements", "r²SCAN": -0.65, "RPBE": -0.83, "PBEsol": -0.7}, {"member": "bare TiN(100)", "note": "1s of C in SiMe3(OEt), bonded to 3 H and C; counted from free SiMe3(OEt)'s C bonded to 3 H and C; its own record has a doubt; its sort is unchecked against measurements. With a hole in every cell the work function is under 2 eV, so the species probably draws too many electrons.", "r²SCAN": -1.35, "RPBE": -1.53, "PBEsol": -1.37}, {"member": "hydroxylated α-Al₂O₃(0001), with 15.3 bridging OH per nm²", "note": "1s of C in SiMe3(OEt) (which has no bond to the surface), bonded to 3 H and C; counted from free SiMe3(OEt)'s C bonded to 3 H and C; its sort is unchecked against measurements", "r²SCAN": -0.82, "HSE06": -0.81, "PBEsol": -0.87}, {"member": "hydroxylated monoclinic HfO₂(-111), with 2.3 terminal OH and 2.3 bridging OH per nm²", "note": "1s of C in SiMe3(OEt), bonded to 3 H and C; counted from free SiMe3(OEt)'s C bonded to 3 H and C; its sort is unchecked against measurements", "r²SCAN": -0.23, "HSE06": -0.22, "PBEsol": -0.31}, {"member": "amorphous SiO₂ with 4.1 OH per nm²", "note": "1s of C in SiMe3(OEt) (which has no bond to the surface), bonded to 3 H and C; counted from free SiMe3(OEt)'s C bonded to 3 H and C; its sort is unchecked against measurements", "r²SCAN": -0.21, "HSE06": -0.21, "PBEsol": -0.27}, {"member": "α-cristobalite SiO₂(101) with 4.9 single silanols per nm²", "note": "1s of C in SiMe3(OEt) (which has no bond to the surface), bonded to 3 H and C; counted from free SiMe3(OEt)'s C bonded to 3 H and C; its sort is unchecked against measurements", "r²SCAN": -0.02, "HSE06": -0.02, "PBEsol": -0.06}], "agreement": {"margin": 0.1, "all methods": {"on_each_member's_sign": {"agree": 7, "disagree": 0, "too_close_to_tell": 1}, "on_each_pair's_order": {"agree": 25, "disagree": 0, "too_close_to_tell": 3}}, "PBEsol against r²SCAN": {"on_each_member's_sign": {"agree": 7, "disagree": 0, "too_close_to_tell": 1}, "on_each_pair's_order": {"agree": 25, "disagree": 0, "too_close_to_tell": 3}, "mean_difference": -0.0462, "mean_absolute_difference_as_percent_of_the_mean_size": 7.6, "mean_absolute_difference_in_changes_between_members_as_percent_of_their_mean_size": 4.2}, "RPBE against r²SCAN": {"on_each_member's_sign": {"agree": 4, "disagree": 0}, "on_each_pair's_order": {"agree": 5, "disagree": 0, "too_close_to_tell": 1}, "mean_difference": -0.17, "mean_absolute_difference_as_percent_of_the_mean_size": 18.8, "mean_absolute_difference_in_changes_between_members_as_percent_of_their_mean_size": 3.5}, "HSE06 against r²SCAN": {"on_each_member's_sign": {"agree": 3, "disagree": 0, "too_close_to_tell": 1}, "on_each_pair's_order": {"agree": 5, "disagree": 0, "too_close_to_tell": 1}, "mean_difference": 0.005, "mean_absolute_difference_as_percent_of_the_mean_size": 1.6, "mean_absolute_difference_in_changes_between_members_as_percent_of_their_mean_size": 1.7}}}, {"quantity": "shift from the substrate's own line, of a surface atom that the species has changed, in eV", "methods_and_checks": ["Plane-wave PAW DFT in VASP 6.6.1, as the difference of total energies with and without a core hole, corrected on a surface for the hole's periodic images. Each functional takes the same structure, which r²SCAN+rVV10 in our DFT code relaxed, mostly from a learned potential's proposal. Each element's binding energies are tied to one measured line, so the functionals' agreement on their size shows little, and it's their changes between members that test them. The runs have a frozen core, and on our test molecules r²SCAN's 2p shifts of Al, Si, P and S were on average 6 to 7% larger than all-electron PySCF's, by up to 0.6 eV, and some metals' were off by as large a share or more. A small shift whose initial- and final-state parts nearly cancel can be off by a larger one. A member with unlike atoms of an element gives the sort that its note names. Unless the quantity names an element, that atom can be of another element from one member to the next, as the one that binds comes first. Outside metals each face has its own zero, its vacuum level, so a change of binding energy between faces includes that of their potentials, and spectra wouldn't show it as it stands. Members can differ in their site and coverage, and their own records have the known errors."], "members": [{"member": "bare Ru(0001)", "note": "3d5/2 of surface Ru bonded to 9 Ru, and to O of the species; its sort is unchecked against measurements", "r²SCAN": -0.25, "RPBE": -0.25, "PBEsol": -0.21}, {"member": "bare Mo(110)", "note": "3d5/2 of surface Mo bonded to 10 Mo, and to O of the species; its sort is unchecked against measurements", "r²SCAN": -0.04, "RPBE": -0.07, "PBEsol": -0.05}, {"member": "bare TiN(100)", "note": "2p3/2 of surface Ti bonded to 5 N, and to O of the species; its sort is unchecked against measurements", "r²SCAN": 0.19, "RPBE": 0.15, "PBEsol": 0.16}, {"member": "hydroxylated monoclinic HfO₂(-111), with 2.3 terminal OH and 2.3 bridging OH per nm²", "note": "4f7/2 of surface Hf bonded to 6 O, and to O of the species; its sort is unchecked against measurements", "r²SCAN": 0.32, "HSE06": 0.36, "PBEsol": 0.3}], "agreement": {"margin": 0.1, "all methods": {"on_each_member's_sign": {"agree": 3, "disagree": 0, "too_close_to_tell": 1}, "on_each_pair's_order": {"agree": 6, "disagree": 0}}, "PBEsol against r²SCAN": {"on_each_member's_sign": {"agree": 3, "disagree": 0, "too_close_to_tell": 1}, "on_each_pair's_order": {"agree": 6, "disagree": 0}, "mean_difference": -0.005, "mean_absolute_difference_as_percent_of_the_mean_size": 12.5, "mean_absolute_difference_in_changes_between_members_as_percent_of_their_mean_size": 11.3}, "RPBE against r²SCAN": {"on_each_member's_sign": {"agree": 2, "disagree": 0, "too_close_to_tell": 1}, "on_each_pair's_order": {"agree": 3, "disagree": 0}, "mean_difference": -0.0233, "mean_absolute_difference_as_percent_of_the_mean_size": 14.6, "mean_absolute_difference_in_changes_between_members_as_percent_of_their_mean_size": 9.1}}}, {"quantity": "Si 2p3/2 binding energy from the clean face's vacuum level, in eV", "methods_and_checks": ["Plane-wave PAW DFT in VASP 6.6.1, as the difference of total energies with and without a core hole, corrected on a surface for the hole's periodic images. Each functional takes the same structure, which r²SCAN+rVV10 in our DFT code relaxed, mostly from a learned potential's proposal. Each element's binding energies are tied to one measured line, so the functionals' agreement on their size shows little, and it's their changes between members that test them. The runs have a frozen core, and on our test molecules r²SCAN's 2p shifts of Al, Si, P and S were on average 6 to 7% larger than all-electron PySCF's, by up to 0.6 eV, and some metals' were off by as large a share or more. A small shift whose initial- and final-state parts nearly cancel can be off by a larger one. A member with unlike atoms of an element gives the sort that its note names. Unless the quantity names an element, that atom can be of another element from one member to the next, as the one that binds comes first. Outside metals each face has its own zero, its vacuum level, so a change of binding energy between faces includes that of their potentials, and spectra wouldn't show it as it stands. Members can differ in their site and coverage, and their own records have the known errors."], "members": [{"member": "hydroxylated α-Al₂O₃(0001), with 15.3 bridging OH per nm²", "note": "2p3/2 of Si in SiMe3(OEt) (which has no bond to the surface), bonded to O and 3 C; its sort is unchecked against measurements", "r²SCAN": 105.72, "HSE06": 105.74, "PBEsol": 105.67}, {"member": "hydroxylated monoclinic HfO₂(-111), with 2.3 terminal OH and 2.3 bridging OH per nm²", "note": "2p3/2 of Si in SiMe3(OEt), bonded to O and 3 C; its sort is unchecked against measurements", "r²SCAN": 106.41, "HSE06": 106.45, "PBEsol": 106.33}, {"member": "amorphous SiO₂ with 4.1 OH per nm²", "note": "2p3/2 of Si in SiMe3(OEt) (which has no bond to the surface), bonded to O and 3 C; its sort is unchecked against measurements", "r²SCAN": 106.11, "HSE06": 106.13, "PBEsol": 106.04}, {"member": "α-cristobalite SiO₂(101) with 4.9 single silanols per nm²", "note": "2p3/2 of Si in SiMe3(OEt) (which has no bond to the surface), bonded to O and 3 C; its sort is unchecked against measurements", "r²SCAN": 106.41, "HSE06": 106.43, "PBEsol": 106.35}], "agreement": {"margin": 0.1, "all methods": {"on_each_member's_sign": {"agree": 4, "disagree": 0}, "on_each_pair's_order": {"agree": 5, "disagree": 0, "too_close_to_tell": 1}}, "HSE06 against r²SCAN": {"on_each_member's_sign": {"agree": 4, "disagree": 0}, "on_each_pair's_order": {"agree": 5, "disagree": 0, "too_close_to_tell": 1}, "mean_difference": 0.025, "mean_absolute_difference_as_percent_of_the_mean_size": 0.0, "mean_absolute_difference_in_changes_between_members_as_percent_of_their_mean_size": 2.5}, "PBEsol against r²SCAN": {"on_each_member's_sign": {"agree": 4, "disagree": 0}, "on_each_pair's_order": {"agree": 5, "disagree": 0, "too_close_to_tell": 1}, "mean_difference": -0.065, "mean_absolute_difference_as_percent_of_the_mean_size": 0.1, "mean_absolute_difference_in_changes_between_members_as_percent_of_their_mean_size": 4.2}}}, {"quantity": "O 1s binding energy from the clean face's vacuum level, in eV", "methods_and_checks": ["Plane-wave PAW DFT in VASP 6.6.1, as the difference of total energies with and without a core hole, corrected on a surface for the hole's periodic images. Each functional takes the same structure, which r²SCAN+rVV10 in our DFT code relaxed, mostly from a learned potential's proposal. Each element's binding energies are tied to one measured line, so the functionals' agreement on their size shows little, and it's their changes between members that test them. The runs have a frozen core, and on our test molecules r²SCAN's 2p shifts of Al, Si, P and S were on average 6 to 7% larger than all-electron PySCF's, by up to 0.6 eV, and some metals' were off by as large a share or more. A small shift whose initial- and final-state parts nearly cancel can be off by a larger one. A member with unlike atoms of an element gives the sort that its note names. Unless the quantity names an element, that atom can be of another element from one member to the next, as the one that binds comes first. Outside metals each face has its own zero, its vacuum level, so a change of binding energy between faces includes that of their potentials, and spectra wouldn't show it as it stands. Members can differ in their site and coverage, and their own records have the known errors."], "members": [{"member": "hydroxylated α-Al₂O₃(0001), with 15.3 bridging OH per nm²", "note": "1s of O in SiMe3(OEt) (which has no bond to the surface), bonded to C and Si; its sort is unchecked against measurements", "r²SCAN": 536.81, "HSE06": 536.77, "PBEsol": 536.89}, {"member": "hydroxylated monoclinic HfO₂(-111), with 2.3 terminal OH and 2.3 bridging OH per nm²", "note": "1s of O in SiMe3(OEt), bonded to C and Si, and to Hf of the surface; its sort is unchecked against measurements", "r²SCAN": 537.76, "HSE06": 537.74, "PBEsol": 537.78}, {"member": "amorphous SiO₂ with 4.1 OH per nm²", "note": "1s of O in SiMe3(OEt) (which has no bond to the surface), bonded to C and Si; its sort is unchecked against measurements", "r²SCAN": 537.58, "HSE06": 537.53, "PBEsol": 537.63}, {"member": "α-cristobalite SiO₂(101) with 4.9 single silanols per nm²", "note": "1s of O in SiMe3(OEt) (which has no bond to the surface), bonded to C and Si; its sort is unchecked against measurements", "r²SCAN": 537.76, "HSE06": 537.71, "PBEsol": 537.82}], "agreement": {"margin": 0.1, "all methods": {"on_each_member's_sign": {"agree": 4, "disagree": 0}, "on_each_pair's_order": {"agree": 5, "disagree": 0, "too_close_to_tell": 1}}, "HSE06 against r²SCAN": {"on_each_member's_sign": {"agree": 4, "disagree": 0}, "on_each_pair's_order": {"agree": 5, "disagree": 0, "too_close_to_tell": 1}, "mean_difference": -0.04, "mean_absolute_difference_as_percent_of_the_mean_size": 0.0, "mean_absolute_difference_in_changes_between_members_as_percent_of_their_mean_size": 3.3}, "PBEsol against r²SCAN": {"on_each_member's_sign": {"agree": 4, "disagree": 0}, "on_each_pair's_order": {"agree": 5, "disagree": 0, "too_close_to_tell": 1}, "mean_difference": 0.0525, "mean_absolute_difference_as_percent_of_the_mean_size": 0.0, "mean_absolute_difference_in_changes_between_members_as_percent_of_their_mean_size": 6.3}}}, {"quantity": "C 1s binding energy from the clean face's vacuum level, in eV", "methods_and_checks": ["Plane-wave PAW DFT in VASP 6.6.1, as the difference of total energies with and without a core hole, corrected on a surface for the hole's periodic images. Each functional takes the same structure, which r²SCAN+rVV10 in our DFT code relaxed, mostly from a learned potential's proposal. Each element's binding energies are tied to one measured line, so the functionals' agreement on their size shows little, and it's their changes between members that test them. The runs have a frozen core, and on our test molecules r²SCAN's 2p shifts of Al, Si, P and S were on average 6 to 7% larger than all-electron PySCF's, by up to 0.6 eV, and some metals' were off by as large a share or more. A small shift whose initial- and final-state parts nearly cancel can be off by a larger one. A member with unlike atoms of an element gives the sort that its note names. Unless the quantity names an element, that atom can be of another element from one member to the next, as the one that binds comes first. Outside metals each face has its own zero, its vacuum level, so a change of binding energy between faces includes that of their potentials, and spectra wouldn't show it as it stands. Members can differ in their site and coverage, and their own records have the known errors."], "members": [{"member": "hydroxylated α-Al₂O₃(0001), with 15.3 bridging OH per nm²", "note": "1s of C in SiMe3(OEt) (which has no bond to the surface), bonded to 2 H, O and C; its sort is unchecked against measurements", "r²SCAN": 291.26, "HSE06": 291.29, "PBEsol": 291.2}, {"member": "hydroxylated monoclinic HfO₂(-111), with 2.3 terminal OH and 2.3 bridging OH per nm²", "note": "1s of C in SiMe3(OEt), bonded to 3 H and Si; its sort is unchecked against measurements", "r²SCAN": 289.24, "HSE06": 289.28, "PBEsol": 289.23}, {"member": "amorphous SiO₂ with 4.1 OH per nm²", "note": "1s of C in SiMe3(OEt) (which has no bond to the surface), bonded to 3 H and Si; its sort is unchecked against measurements", "r²SCAN": 289.46, "HSE06": 289.47, "PBEsol": 289.47}, {"member": "α-cristobalite SiO₂(101) with 4.9 single silanols per nm²", "note": "1s of C in SiMe3(OEt) (which has no bond to the surface), bonded to 3 H and Si; its sort is unchecked against measurements", "r²SCAN": 289.69, "HSE06": 289.7, "PBEsol": 289.7}]}]}